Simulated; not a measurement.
{"formula": "MnU2O2Se3", "space_group": "I4/mmm", "property": "magnetic ground state among collinear orders", "method": {"name": "r²SCAN", "program": "dft", "known_error": "On compounds of Ce, Yb and the actinides in our tests, it told rightly whether a magnet has a net moment or is an antiferromagnet in 29 of 41, and gave moments to 30 of 43 that have no magnetic order. Its competing phases and elements may have used any of our builds. Put on one zero, their energies agreed within 0.13 meV per atom in nine of ten, but about one magnetic run in fifty ended in another state."}, "notes": ["The moments are spins alone, and a site's is that within a sphere whose radius is about 0.4 of its atom's shortest bond.", "A label such as Se2 counts that element's sites, in the structure's order.", "The values with spin–orbit coupling rest on a further run, with no atom moved and the spins started along c. All the others leave it out. A small change in an actinide's spin doesn't show that the coupling matters little.", "The polarisation is averaged over about 0.1 eV.", "A partly filled 5f shell has several states in r²SCAN, and a calculation can end in one that is up to 0.1 eV per atom above the lowest, with another gap and another ranking of the magnetic orders.", "The moments on uranium are the spins alone, without the orbital moment, which opposes the spin and is usually as large or larger. The real moments on uranium, and their order, may be quite different, or they may vanish.", "Without a U, r²SCAN can turn an insulating sulfide or selenide with moments into a metal, as r²SCAN did GaV₄S₈ in our tests, though most such metals had no gap in HSE06 either.", "r²SCAN can give a metal moments that are too large, or that the real one lacks, and can choose the wrong order."], "caution": "Some of these results are doubtful; see the notes after them.", "structure": {"cell": {"a": 3.874, "c": 20.543}, "sites": [["Mn", "2a", 0, 0, 0], ["U", "4e", 0, 0, 0.3141], ["O", "4d", 0, 0.5, 0.25], ["Se", "2b", 0, 0, 0.5], ["Se", "4e", 0, 0, 0.1233]], "relaxed_in": "r²SCAN", "starting_structure": "a calculated one, made by putting other elements into a structure from the Materials Project or the Crystallography Open Database and relaxing it with the learned potential PET-OMat"}, "values": {"magnetic_order": "ferromagnetic", "kind_of_order_is_decided_in_this_method": true, "net_moment_μB_per_formula_unit": 9.0, "magnetisation_T": 0.68, "site_moments_μB": {"Mn": 4.19, "U": 1.88, "O": -0.04, "Se2": -0.05}, "spin_polarisation_at_fermi_level_percent": 100, "whole_band_gap_of_the_insulating_spin_eV": 1.26, "with_spin_orbit": {"sizes_of_spin_moments_μB": {"Mn": 4.24, "U": 1.74}, "net_spin_moment_μB_per_formula_unit": 8.73}, "without_it_on_the_same_k_points": {"sizes_of_spin_moments_μB": {"Mn": 4.2, "U": 1.88}, "net_spin_moment_μB_per_formula_unit": 9.0}, "list_of_orders": [{"order": "parallel spins", "energy_meV_per_magnetic_atom": 0}, {"order": "spins opposed in half of the U–U pairs at 3.80 Å, none of the Mn–Mn pairs at 3.87 Å, half of the Mn–U pairs at 4.70 Å and none of the Mn–Mn pairs at 5.48 Å", "energy_meV_per_magnetic_atom": 15.2}, {"order": "spins opposed in all of the U–U pairs at 3.80 Å, none of the Mn–Mn pairs at 3.87 Å, none of the Mn–U pairs at 4.70 Å and none of the Mn–Mn pairs at 5.48 Å", "energy_meV_per_magnetic_atom": 15.7}, {"order": "Mn opposed to U (spins opposed in none of the U–U pairs at 3.80 Å, none of the Mn–Mn pairs at 3.87 Å, all of the Mn–U pairs at 4.70 Å and none of the Mn–Mn pairs at 5.48 Å)", "energy_meV_per_magnetic_atom": 23}, {"order": "spins opposed in half of the U–U pairs at 3.80 Å, half of the Mn–Mn pairs at 3.87 Å, half of the Mn–U pairs at 4.70 Å and all of the Mn–Mn pairs at 5.48 Å", "energy_meV_per_magnetic_atom": 56}]}, "ground_state": {"method": "r²SCAN", "program": "dft", "energy_above_hull_meV_per_atom": 45}, "notes_on_the_results": {"notes": ["By their coarse meshes of k-points, the list's energies can be several meV off.", "The pairs that Se bridges at over 140° are Mn–Se–Mn at 5.48 Å (180°).", "This is the lowest state found from nine collinear starts. The list's distances and energies, per Mn or U atom, are from rougher runs with fewer k-points, on the structure relaxed from parallel spins. With the two compared states relaxed and with the full k-points, the best other state (spins opposed in all of the U–U pairs at 3.80 Å, none of Mn–Mn at 3.87 Å, none of Mn–U at 4.70 Å and none of Mn–Mn at 5.48 Å) lies 4.0 meV per Mn or U atom higher. The list leaves out further states, from +31 up.", "The best other state, which lay at +15.7 meV per Mn or U atom in the rougher runs, has relaxed into a structure that differs from the ground state's by a strain of up to 2.4% and shifts of up to 0.03 Å. A start with parallel spins that is relaxed from there reaches no clearly lower form.", "It is a half-metal, with its gap in the minority spin. r²SCAN puts the filled 5f levels of uranium too high and the empty ones too low, which can close a gap, and then makes its magnetic order and spin polarisation unreliable.", "Spin–orbit coupling takes the ground state's density of states at the Fermi level from 0.43 to 0.34 per eV per atom."]}}